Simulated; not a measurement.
{"formula": "Rb3Li2PuBr9", "space_group": "P-3m1", "property": "relaxed structure and formation energy", "method": {"name": "r²SCAN+rVV10", "program": "dft", "known_error": "On compounds of Pa to Cm in our tests, with or without rVV10, it missed over 50 measured formation enthalpies by 0.07 to 0.08 eV per atom and 147 volumes by 2.2% on average."}, "notes": ["A learned potential took the relaxation's first steps, and DFT finished it. No distortion of lower symmetry was looked for, except any that an order of spins or orbitals brings, so the crystal may be unstable against one.", "The values with spin–orbit coupling rest on a further run, with no atom moved and the spins started along c. All the others leave it out. With Pa to Cm we haven't tested the coupling's effect on the formation energy against measurement, and it can differ much between functionals and between programs.", "The hull is built from a list of measured and predicted phases of these elements, in the same method. Most of those were relaxed by a learned potential and then loosely by DFT, which in a few left the potential's cell as it was.", "In our tests the cohesive energies of Th to Cm missed by up to 1 eV per atom.", "The density takes Pu's mass number as 244.", "A label such as Rb1 counts that element's sites, in the structure's order.", "The formation energy is relative to bcc Rb, bcc Li, distorted δ-Pu (not its usual form, antiferromagnetic in r²SCAN+rVV10, unlike the real metal) and solid Br₂.", "Our list of phases has no other structure of this formula, so none was compared.", "A partly filled 5f shell has several states in r²SCAN, and a calculation can end in one that is up to 0.1 eV per atom above the lowest, with another gap and another ranking of the magnetic orders.", "The moments on plutonium are the spins alone, without the orbital moment, which opposes the spin and is usually as large or larger. The real moments on plutonium, and their order, may be quite different, or they may vanish.", "Plutonium has no stable isotope, so this crystal is radioactive.", "Its gap is called direct or indirect in the zone of the magnetic cell, which is twice as large as the crystal's primitive cell and folds its bands. r²SCAN puts the filled 5f levels of plutonium too high and the empty ones too low, so the real gap may be much wider than r²SCAN's, as it was by 1.5 to 2 eV in our tests of three dioxides.", "r²SCAN+rVV10 can choose the wrong magnetic order, or give one to a crystal that really has none."], "structure": {"cell": {"a": 7.608, "c": 9.58}, "sites": [["Rb", "1a", 0, 0, 0], ["Rb", "2d", "1/3", "2/3", 0.2875], ["Li", "2d", "1/3", "2/3", 0.882], ["Pu", "1b", 0, 0, 0.5], ["Br", "3e", 0.5, 0, 0], ["Br", "6i", 0.1683, 0.8317, 0.6683]], "relaxed_in": "r²SCAN+rVV10", "before_relaxation": {"source": "a calculated one from the Alexandria database", "space_group": "P-3m1", "cell": {"a": 7.841, "c": 9.794}, "sites": [["Rb", "1a", 0, 0, 0], ["Rb", "2d", "1/3", "2/3", 0.2871], ["Li", "2d", "1/3", "2/3", 0.8896], ["Pu", "1b", 0, 0, 0.5], ["Br", "3e", 0.5, 0, 0], ["Br", "6i", 0.1658, 0.8342, 0.6631]]}}, "values": {"formation_energy_eV_per_atom": -1.803, "energy_above_hull_meV_per_atom": 25, "cohesive_energy_eV_per_atom": 3.32, "band_gap_eV": 0.51, "gap_is_direct": true, "least_direct_gap_eV": 0.51, "density_g_per_cm3": 4.26, "volume_Å3_per_atom": 32.02, "magnetic_order": "antiferromagnetic", "kind_of_order_is_decided_in_this_method": true, "net_moment_μB_per_formula_unit": 0.0, "formation_energy_with_spin_orbit_eV_per_atom": -1.81, "band_gap_with_spin_orbit_eV": 0.64, "dimensions_of_bonding": 3, "is_polar": false, "nearest_neighbours_Å": {"Li–Br": 2.47, "Pu–Br": 2.74, "Rb–Br": 3.52}, "neighbours": {"Rb1": "12 Br (6 at 3.80 and 6 at 3.88 Å) [RbBr₁₂ cuboctahedron]", "Rb2": "12 Br (3 at 3.52, 6 at 3.83 and 3 at 4.25 Å) and 1 Li at 3.88 Å [RbBr₁₂ cuboctahedron]", "Li": "6 Br (3 at 2.47 and 3 at 2.99 Å) [LiBr₆ octahedron, uneven bonds, angles 78 to 101°]", "Pu": "6 Br at 2.74 Å [PuBr₆ octahedron]", "Br1": "2 Li at 2.47 Å (180° apart) and 4 Rb (2 at 3.52 and 2 at 3.80 Å)", "Br2": "1 Pu at 2.74 Å, 1 Li at 2.99 Å and 4 Rb (2 at 3.83, 1 at 3.88 and 1 at 4.25 Å)"}, "lowest_mixture_of_other_formulas": [{"formula": "Rb2PuBr6", "space_group": "P6_3mc", "share_of_atoms": 0.6, "formation_energy_eV_per_atom": -1.833, "structure_is_by_analogy": true}, {"formula": "LiBr", "space_group": "Fm-3m", "share_of_atoms": 0.2, "formation_energy_eV_per_atom": -1.736, "structure_is_from": "the Materials Project"}, {"formula": "Rb2LiBr3", "space_group": "Pnma", "share_of_atoms": 0.2, "formation_energy_eV_per_atom": -1.908, "structure_is_from": "Alexandria"}], "energy_above_that_mixture_meV_per_atom": 25}, "notes_on_the_results": {"notes": ["Through its 6 Br, Li shares corners with 3 Li (Li–Br–Li 180°) and 3 Pu. Through its 6 Br, Pu shares corners with 6 Li. That count leaves out Rb.", "The spins lie 7.6 Å or more apart and hardly couple, so they would be paramagnetic at all but the lowest temperatures.", "Spin–orbit coupling changes the gap by at most a third, and on average narrows the direct gaps by under a third of the least one, so the bands are taken not to be inverted by it."]}, "run_times": {"relaxation_and_ground_state": ["The learned potential PET-OMat, first guess at the structure, which DFT may not use (15 atoms): 9 s on 4 vCPUs (Intel Xeon).", "r²SCAN+rVV10 single point, 2 runs (15 atoms, spin-polarised): 22 s (36 k-points, light settings) and 68 s (18 k-points) on 4 vCPUs.", "r²SCAN+rVV10 single point, 7 runs (spin-polarised): from 11 s (15 atoms, 4×4×4 k-mesh, light settings) to 2.6 min (30 atoms, 72 k-points) on 16 vCPUs, summing to 5.7 min.", "r²SCAN+rVV10 relaxation (15 atoms, 36 k-points, spin-polarised, 7 steps): 2.5 min on 16 vCPUs (Intel Xeon).", "r²SCAN+rVV10 single point with band energies, 3 runs (30 atoms, spin-polarised): from 67 s (18 k-points, bands at 11 k-points) to 4.8 min (72 k-points, bands at 37 k-points) on 16 vCPUs, summing to 7.5 min.", "r²SCAN+rVV10+SOC single point with band energies, 2 runs (30 atoms, 18 k-points): 8.2 min (bands at 11 k-points) and 68 min (with a search for the band edges over many further k-points) on 16 vCPUs (Intel Xeon).", "Together these used 25 vCPU-hours."]}}